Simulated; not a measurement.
{"formula": "Y2Ni3ZnGa4", "space_group": "P-4m2", "property": "relaxed structure and formation energy", "method": {"name": "r²SCAN", "program": "dft", "known_error": "On alloys and other crystals with few anions or none in our tests, it missed measured formation enthalpies by 0.05 eV per atom and volumes by 1.5% on average. Its competing phases and elements may have used any of our builds. Put on one zero, their energies agreed within 0.13 meV per atom in nine of ten, but about one magnetic run in fifty ended in another state."}, "notes": ["A learned potential took the relaxation's first steps, and DFT finished it. No distortion of lower symmetry was looked for, except any that an order of spins or orbitals brings, so the crystal may be unstable against one.", "The hull is built from a list of measured and predicted phases of these elements, in the same method. Most of those were relaxed by a learned potential and then loosely by DFT, which in a few left the potential's cell as it was.", "In our tests the cohesive energies of 22 transition metals missed by 0.4 eV per atom on average, and a compound carries its elements' errors in proportion.", "The states at the Fermi level are averaged over about 0.1 eV.", "A label such as Ni1 counts that element's sites, in the structure's order.", "Our list of phases has no other structure of this formula, so none was compared."], "values": {"formation_energy_eV_per_atom": -0.581, "energy_above_hull_meV_per_atom": 36, "cohesive_energy_eV_per_atom": 4.08, "band_gap_eV": 0.0, "states_at_fermi_level_per_eV_per_atom": 0.58, "unenhanced_sommerfeld_coefficient_mJ_per_K2_per_mol_of_atoms": 1.37, "density_g_per_cm3": 7.05, "volume_Å3_per_atom": 16.44, "magnetic_order": "none", "dimensions_of_bonding": 3, "is_polar": false, "nearest_neighbours_Å": {"Ni–Ga": 2.33, "Zn–Ga": 2.47, "Y–Ni": 3.08}, "neighbours": {"Y": "6 Ni (4 at 3.08 and 2 at 3.29 Å), 8 Ga (4 at 3.09 and 4 at 3.17 Å) and 2 Zn at 3.29 Å", "Ni1": "4 Ga at 2.47 Å, 4 Zn at 2.86 Å and 4 Y at 3.29 Å [distorted cuboctahedron]", "Ni2": "5 Ga (1 at 2.33 and 4 at 2.40 Å) and 4 Y at 3.08 Å", "Zn": "4 Ga at 2.47 Å, 4 Ni at 2.86 Å and 4 Y at 3.29 Å [distorted cuboctahedron]", "Ga1 and Ga2": "4 Ni at 2.40 Å, 4 Ga at 2.86 Å and 4 Y at 3.17 Å [distorted cuboctahedron]", "Ga3": "3 Ni (1 at 2.33 and 2 at 2.47 Å), 2 Zn at 2.47 Å and 4 Y at 3.09 Å"}, "shortest_distances_of_other_pairs_Å": {"Ni–Ni": 3.85}, "lowest_mixture_of_other_formulas": [{"formula": "YNiGa2", "space_group": "Cmmm", "share_of_atoms": 0.724, "formation_energy_eV_per_atom": -0.708, "structure_is_by_analogy": true}, {"formula": "Ni6Zn5Ga", "space_group": "P2/m", "share_of_atoms": 0.141, "formation_energy_eV_per_atom": -0.286, "structure_is_from": "Alexandria"}, {"formula": "YNi3Ga2", "space_group": "P-62m", "share_of_atoms": 0.079, "formation_energy_eV_per_atom": -0.566, "structure_is_by_analogy": true}, {"formula": "Y2Ni3Zn14", "space_group": "R-3m", "share_of_atoms": 0.056, "formation_energy_eV_per_atom": -0.35, "structure_is_from": "our own calculations"}], "energy_above_that_mixture_meV_per_atom": 36}, "structure": {"cell": {"a": 4.038, "c": 10.083}, "sites": [["Y", "2g", 0, 0.5, 0.257], ["Ni", "1a", 0, 0, 0], ["Ni", "2g", 0, 0.5, 0.6281], ["Zn", "1b", 0.5, 0.5, 0], ["Ga", "1c", 0.5, 0.5, 0.5], ["Ga", "1d", 0, 0, 0.5], ["Ga", "2g", 0, 0.5, 0.8595]], "relaxed_in": "r²SCAN", "before_relaxation": {"source": "a calculated one from the Alexandria database", "space_group": "P-4m2", "cell": {"a": 4.045, "c": 10.333}, "sites": [["Y", "2g", 0, 0.5, 0.2594], ["Ni", "1a", 0, 0, 0], ["Ni", "2g", 0, 0.5, 0.631], ["Zn", "1b", 0.5, 0.5, 0], ["Ga", "1c", 0.5, 0.5, 0.5], ["Ga", "1d", 0, 0, 0.5], ["Ga", "2g", 0, 0.5, 0.8591]]}}, "notes_on_the_results": {"notes": ["The formation energy is relative to hcp Y (ferromagnetic in r²SCAN, unlike the real metal; the moments lower that metal by about 40 meV per Y atom), ferromagnetic fcc Ni, hcp Zn and α-Ga.", "The YNiGa₂ in the mixture lies 14 meV per atom below a measured form, which is in space group Cmcm (COD 1523101).", "The YNi₃Ga₂ in the mixture lies 14 meV per atom below a measured form, which is in space group P6/mmm (COD 1523637).", "No lower state came from starting with parallel or opposed spins."]}, "run_times": {"relaxation_and_ground_state": ["The learned potential PET-OMat, first guess at the structure, which DFT may not use (10 atoms): 8 s on 4 vCPUs (AMD EPYC).", "r²SCAN single point, 10 runs: from 12 s (10 atoms, 196 k-points, light settings) to 54 s (20 atoms, 98 k-points, spin-polarised, light settings) on 4 vCPUs (AMD EPYC), summing to 4.2 min.", "r²SCAN single point (20 atoms, 128 k-points, spin-polarised, light settings): 27 s on 16 vCPUs (AMD EPYC).", "r²SCAN relaxation (10 atoms, 256 k-points, 6 steps): 17 s on 16 vCPUs (AMD EPYC).", "r²SCAN single point with band energies (10 atoms, 256 k-points, bands at 148 k-points): 14 s on 16 vCPUs (AMD EPYC).", "Together these used 33 vCPU-minutes."]}}